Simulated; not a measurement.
{"formula": "Sr(NO3)2", "space_group": "Pa-3", "property": "Seebeck coefficient against doping and temperature", "of": {"carriers": "electrons"}, "method": {"name": "Boltzmann equation at a constant relaxation time, on HSE06's bands with spin–orbit coupling, as our own script fitted them to its levels and r²SCAN's", "program": "The DFT code and BoltzTraP2 26.3.1", "known_error": "In our only tests with gaps over 1 eV in r²SCAN, on three oxides and TiCoSb, whose gaps reach 2.2 eV, it fell short of all 14 measured coefficients, typically by a third."}, "notes": ["BoltzTraP2 interpolated the bands from 11 k-points that symmetry leaves distinct, and misses further points near the edges by about 4 meV.", "Each mass is that of one parabolic band with as many electrons and the same conductivity or Seebeck coefficient.", "While one sign of carrier conducts, the coefficient depends on how the relaxation time changes with energy, and not on its length. The second set of values has scattering in proportion to the density of states, which in doped crystals missed measurements by more, nearly always falling short, and sometimes had the wrong sign.", "Doping only moves the Fermi level in the static crystal's bands, which is crude at 10²¹ per cm³. Phonon drag and polarons are left out, and whether the crystal can be so doped or so heated isn't calculated.", "The remaining notes are on the crystal's structure and ground state.", "The gap in r²SCAN is typically 20 to 30% too narrow, by our tests."], "caution": "Some of these results are doubtful; see the notes after them.", "structure": {"cell": {"a": 7.767}, "sites": [["Sr", "4a", 0, 0, 0], ["N", "8c", 0.3412, 0.3412, 0.3412], ["O", "24d", 0.0273, 0.7296, 0.7806]], "relaxed_in": "r²SCAN", "starting_structure": "a measured one from the Crystallography Open Database"}, "values": {"net_doping_per_cm3": [1e+18, 1e+19, 1e+20, 1e+21], "seebeck_coefficient_microvolt_per_K": {"300 K": [-820, -621, -422, -221], "600 K": [-849, -650, -452, -251], "900 K": [-873, -674, -476, -276]}, "seebeck_coefficient_with_scattering_by_density_of_states_microvolt_per_K": {"300 K": [-818, -620, -422, -225], "600 K": [-870, -671, -473, -274], "900 K": [-906, -707, -509, -311]}, "conductivity_over_relaxation_time_1e18_per_ohm_m_s": {"300 K": [0.0015, 0.015, 0.15, 1.4], "600 K": [0.0009, 0.009, 0.09, 0.86], "900 K": [0.00066, 0.0066, 0.066, 0.63]}, "fermi_level_above_the_conduction_band_bottom_eV": {"300 K": [-0.21, -0.15, -0.08, -0.02], "600 K": [-0.45, -0.33, -0.21, -0.09], "900 K": [-0.7, -0.52, -0.34, -0.16]}, "conductivity_mass_in_electron_masses": {"300 K": [19, 19, 19, 20], "600 K": [31, 31, 31, 33], "900 K": [43, 43, 43, 45]}, "seebeck_mass_in_electron_masses": {"300 K": [12, 12, 12, 11], "600 K": [7.8, 7.8, 7.8, 7.4], "900 K": [6.3, 6.3, 6.3, 6.0]}, "highest_power_factor_over_relaxation_time_1e10_W_per_m_K2_s": {"300 K": 6.8, "600 K": 5.4, "900 K": 4.8}, "doping_at_that_power_factor_per_cm3": {"300 K": 1e+21, "600 K": 1e+21, "900 K": 1e+21}, "seebeck_coefficient_at_that_power_factor_microvolt_per_K": {"300 K": -221, "600 K": -251, "900 K": -276}, "gap_of_these_bands_eV": 5.88}, "ground_state": {"method": "r²SCAN", "program": "dft", "energy_above_hull_meV_per_atom": 0, "magnetic_order": "none"}, "notes_on_the_results": {"notes": ["The electrons are so heavy that they may hop rather than move in bands, which the calculation assumes.", "The bands are r²SCAN's, corrected by a fit to HSE06's own levels at 14 k-points. Near the edges the fit misses a point that is left out of it by about 3 meV, on average.", "The bands have a gap of 5.88 eV, against a gap of 4.39 eV in r²SCAN with spin–orbit coupling.", "Within 0.3 eV of their bottom, the conduction bands have minima at Γ (one valley, shared by 3 bands), at M (3 valleys, 0.10 eV higher), at R (one valley, shared by 3 bands, 0.17 eV higher) and at R (one valley, 0.22 eV higher). Valleys with a barrier of under 15 meV between them count as one.", "The highest power factor is sought among the dopings of 10¹⁷ to 10²¹ per cm³ that give the coefficient the carriers' own sign, and leave the Fermi level within 0.5 eV of the gap. At 300, 600 and 900 K it is still rising at one of those limits."]}, "run_times": {"this_property": ["r²SCAN+SOC single point with band energies, 4 runs (36 atoms, 3×3×3 k-mesh): from 12 s (bands at 4 k-points) to 34 s (bands at 20 k-points) on 16 vCPUs (AMD EPYC), summing to 79 s.", "Gaussian-process model of a hybrid's correction to the bands, 3 runs: 1 s each on 4 vCPUs (AMD EPYC), summing to 3 s.", "HSE06+SOC single point with band energies, 2 runs (36 atoms, 3×3×3 k-mesh, bands at 5 k-points, light settings): 3.4 to 4.2 min each on 16 vCPUs (AMD EPYC).", "BoltzTraP2, band interpolation and Boltzmann transport (36 atoms, 28 bands, 11 irreducible k-points): 5 s on 4 vCPUs (AMD EPYC).", "BoltzTraP2, band interpolation and search for valleys (36 atoms, 28 bands, 11 irreducible k-points): 2 s on 4 vCPUs (AMD EPYC).", "Together these used 2.4 vCPU-hours."]}}